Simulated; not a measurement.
{"material": "amorphous In₀.₆Zn₀.₄O₁.₃ on GaN", "family": "amorphous insulators on GaN and silicon carbide", "design": {"channel": "GaN", "host": "In", "guest": "Zn", "share": 0.4, "nitrogen": 0}, "what": "one periodic stack of partly crystallised In₀.₆Zn₀.₄O₁.₃ and GaN(0001), with two interfaces", "formula": "Ga120In34Zn23H18N120O83", "method": "Quenched from the melt with the learned potential PET-MAD, and partly relaxed in r²SCAN with the channel's inner planes held. The barriers use this stack's line-up, HSE06 edges for the channel, and dielectric-dependent PBE0 edges for the vibrating glass. The channel is two mirrored halves, whose backs are capped with hydrogen and face each other across a gap.", "check_against_measurements": {"summary": "Barriers for holes were compared with 18 photoemission values from three groups, mostly of simple oxides on GaN. A change of insulator within one group's values was 0.63 eV off, against 1.03 eV for predicting no change, but among the metal oxides alone it was hardly better than predicting no change. Barriers for electrons failed the same check (1.6 eV off, no better than no change), and oxynitrides, the interface's own dipole and the other properties are unchecked.", "properties": {"barrier for holes": {"bar": "missed, with an error in a change of 0.63 eV, where 0.5 was allowed and predicting no change gives 1.03", "least_change_taken_as_resolved": "0.65 eV"}}, "failed": {"barrier for electrons": "an error in a change of 1.63 eV, against a bar of 0.50 and 1.60 for predicting no change"}}, "known_limit": "Against 12 measured cases on GaN and SiC, ten of this method's conduction edges were within about 0.8 eV, as often high as low. MgO's was about 3 eV too low, and that of an oxide of Al and Ti 1.5 eV too high. So a change in the barrier for electrons between insulators was no better than predicting none.", "caveats": ["By our own rule, a cell is partly crystallised if its cations' strongest Bragg peak is over half a perfect crystal's. Glassy ones have 0.15 to 0.4 of it, and some lie between.", "The hybrid's gaps of these glasses can miss those of real films by about 2 eV either way. Silica's is 9.9 eV against a measured 8.9 (Afanas'ev and Stesmans, 2000), and MgO's barriers on GaN are 2.3 eV for holes and 0.1 for electrons, against a measured 1.2 and 2.8 (Supardan and colleagues, 2019)."], "quench_ps": 13.8, "partly_crystallised": true, "strongest_bragg_peak_of_the_cations": 0.574, "barriers_ev": {"electrons": -1.394, "holes": 0.566}, "r2scan_gap_at_one_k_point_ev": 1.611, "largest_force_left_ev_angstrom": 0.046, "structure_from_learned_potential": {"lattice_angstrom": [[9.567, 5.524, 0.0], [-9.567, 5.524, 0.0], [0.0, 0.0, 47.683]], "sites_fractional": [["Ga", 0.0028, 0.4984, 0.5869], ["Ga", 0.1715, 0.8348, 0.5873], ["Ga", 0.0027, 0.9989, 0.5899], ["Ga", 0.1682, 0.33, 0.5879], ["Ga", 0.3375, 0.6692, 0.5891], ["Ga", 0.3383, 0.1663, 0.5882], ["Ga", 0.5025, 0.5, 0.5879], ["Ga", 0.6685, 0.8323, 0.59], ["Ga", 0.5039, 0.0006, 0.5889], ["Ga", 0.6718, 0.3327, 0.5891], ["Ga", 0.8358, 0.6672, 0.587], ["Ga", 0.8372, 0.1679, 0.5904], ["N", 0.1706, 0.6671, 0.5747], ["N", 0.3382, 0.0005, 0.5746], ["N", 0.169, 0.1637, 0.5752], ["N", 0.3343, 0.5001, 0.5754], ["N", 0.5037, 0.8338, 0.5754], ["N", 0.5044, 0.3336, 0.575], ["N", 0.6687, 0.6678, 0.5749], ["N", 0.836, 0.9997, 0.5764], ["N", 0.671, 0.1662, 0.5754], ["N", 0.836, 0.5, 0.5746], ["N", 0.0034, 0.8346, 0.5749], ["N", 0.002, 0.3308, 0.5748], ["Ga", 0.1675, 0.6668, 0.5339], ["Ga", 0.3344, 0.0003, 0.5339], ["Ga", 0.1667, 0.1658, 0.5343], ["Ga", 0.3333, 0.5002, 0.5343], ["Ga", 0.5007, 0.8335, 0.5345], ["Ga", 0.5008, 0.3333, 0.5342], ["Ga", 0.6668, 0.6673, 0.5341], ["Ga", 0.8336, 0.0, 0.535], ["Ga", 0.6675, 0.1666, 0.5345], ["Ga", 0.8332, 0.4996, 0.5339], ["Ga", 0.0006, 0.8341, 0.534], ["Ga", 0.9997, 0.3322, 0.5341], ["N", 0.0, 0.5, 0.5205], ["N", 0.1667, 0.8333, 0.5205], ["N", 0.0, 0.0, 0.5205], ["N", 0.1667, 0.3333, 0.5205], ["N", 0.3333, 0.6667, 0.5205], ["N", 0.3333, 0.1667, 0.5205], ["N", 0.5, 0.5, 0.5205], ["N", 0.6667, 0.8333, 0.5205], ["N", 0.5, 0.0, 0.5205], ["N", 0.6667, 0.3333, 0.5205], ["N", 0.8333, 0.6667, 0.5205], ["N", 0.8333, 0.1667, 0.5205], ["Ga", 0.0, 0.5, 0.4795], ["Ga", 0.1667, 0.8333, 0.4795], ["Ga", 0.0, 0.0, 0.4795], ["Ga", 0.1667, 0.3333, 0.4795], ["Ga", 0.3333, 0.6667, 0.4795], ["Ga", 0.3333, 0.1667, 0.4795], ["Ga", 0.5, 0.5, 0.4795], ["Ga", 0.6667, 0.8333, 0.4795], ["Ga", 0.5, 0.0, 0.4795], ["Ga", 0.6667, 0.3333, 0.4795], ["Ga", 0.8333, 0.6667, 0.4795], ["Ga", 0.8333, 0.1667, 0.4795], ["N", 0.1667, 0.6667, 0.4661], ["N", 0.3333, 1.0, 0.4661], ["N", 0.1667, 0.1667, 0.4661], ["N", 0.3333, 0.5, 0.4661], ["N", 0.5, 0.8333, 0.4661], ["N", 0.5, 0.3333, 0.4661], ["N", 0.6667, 0.6667, 0.4661], ["N", 0.8333, 1.0, 0.4661], ["N", 0.6667, 0.1667, 0.4661], ["N", 0.8333, 0.5, 0.4661], ["N", 0.0, 0.8333, 0.4661], ["N", 1.0, 0.3333, 0.4661], ["Ga", 0.1667, 0.6667, 0.425], ["Ga", 0.3333, 1.0, 0.425], ["Ga", 0.1667, 0.1667, 0.425], ["Ga", 0.3333, 0.5, 0.425], ["Ga", 0.5, 0.8333, 0.425], ["Ga", 0.5, 0.3333, 0.425], ["Ga", 0.6667, 0.6667, 0.425], ["Ga", 0.8333, 1.0, 0.425], ["Ga", 0.6667, 0.1667, 0.425], ["Ga", 0.8333, 0.5, 0.425], ["Ga", 0.0, 0.8333, 0.425], ["Ga", 1.0, 0.3333, 0.425], ["N", 0.0, 0.5, 0.4116], ["N", 0.1667, 0.8333, 0.4116], ["N", 0.0, 0.0, 0.4116], ["N", 0.1667, 0.3333, 0.4116], ["N", 0.3333, 0.6667, 0.4116], ["N", 0.3333, 0.1667, 0.4116], ["N", 0.5, 0.5, 0.4116], ["N", 0.6667, 0.8333, 0.4116], ["N", 0.5, 0.0, 0.4116], ["N", 0.6667, 0.3333, 0.4116], ["N", 0.8333, 0.6667, 0.4116], ["N", 0.8333, 0.1667, 0.4116], ["Ga", 0.0, 0.5, 0.3706], ["Ga", 0.1667, 0.8333, 0.3706], ["Ga", 0.0, 0.0, 0.3706], ["Ga", 0.1667, 0.3333, 0.3706], ["Ga", 0.3333, 0.6667, 0.3706], ["Ga", 0.3333, 0.1667, 0.3706], ["Ga", 0.5, 0.5, 0.3706], ["Ga", 0.6667, 0.8333, 0.3706], ["Ga", 0.5, 0.0, 0.3706], ["Ga", 0.6667, 0.3333, 0.3706], ["Ga", 0.8333, 0.6667, 0.3706], ["Ga", 0.8333, 0.1667, 0.3706], ["N", 0.1667, 0.6667, 0.3571], ["N", 0.3333, 1.0, 0.3571], ["N", 0.1667, 0.1667, 0.3571], ["N", 0.3333, 0.5, 0.3571], ["N", 0.5, 0.8333, 0.3571], ["N", 0.5, 0.3333, 0.3571], ["N", 0.6667, 0.6667, 0.3571], ["N", 0.8333, 1.0, 0.3571], ["N", 0.6667, 0.1667, 0.3571], ["N", 0.8333, 0.5, 0.3571], ["N", 0.0, 0.8333, 0.3571], ["N", 1.0, 0.3333, 0.3571], ["H", 0.3333, 1.0, 0.3357], ["H", 0.1667, 0.1667, 0.3357], ["H", 0.3333, 0.5, 0.3357], ["H", 0.5, 0.8333, 0.3357], ["H", 0.6667, 0.6667, 0.3357], ["H", 0.6667, 0.1667, 0.3357], ["H", 0.8333, 0.5, 0.3357], ["H", 0.0, 0.8333, 0.3357], ["H", 1.0, 0.3333, 0.3357], ["Ga", 0.9986, 0.4964, 0.9995], ["Ga", 0.1617, 0.83, 0.9998], ["Ga", 0.0004, 0.9979, 0.0011], ["Ga", 0.1628, 0.3307, 0.0012], ["Ga", 0.3306, 0.6661, 0.9999], ["Ga", 0.3336, 0.1674, 0.9998], ["Ga", 0.4959, 0.4985, 0.9981], ["Ga", 0.6596, 0.8312, 0.9986], ["Ga", 0.4952, 0.9991, 0.0002], ["Ga", 0.6645, 0.3375, 0.0001], ["Ga", 0.8298, 0.6692, 0.0011], ["Ga", 0.8297, 0.1677, 0.9988], ["N", 0.1631, 0.664, 0.0132], ["N", 0.3298, 0.9991, 0.0134], ["N", 0.1664, 0.1655, 0.0137], ["N", 0.3309, 0.4983, 0.0133], ["N", 0.4976, 0.8346, 0.0135], ["N", 0.4977, 0.3348, 0.0133], ["N", 0.6599, 0.6659, 0.013], ["N", 0.8299, 0.9991, 0.0121], ["N", 0.6635, 0.168, 0.0126], ["N", 0.8328, 0.5016, 0.0133], ["N", 0.9974, 0.832, 0.0145], ["N", 0.9955, 0.3294, 0.0137], ["Ga", 0.1662, 0.6662, 0.0541], ["Ga", 0.3329, 0.9999, 0.0542], ["Ga", 0.1671, 0.1666, 0.0545], ["Ga", 0.3337, 0.5001, 0.0541], ["Ga", 0.5, 0.8335, 0.0542], ["Ga", 0.4998, 0.334, 0.0542], ["Ga", 0.6653, 0.6665, 0.054], ["Ga", 0.8325, 0.9998, 0.0537], ["Ga", 0.6665, 0.1669, 0.054], ["Ga", 0.8337, 0.5002, 0.0542], ["Ga", 0.0, 0.8331, 0.0548], ["Ga", 0.9992, 0.3328, 0.0544], ["N", 0.0, 0.5, 0.0679], ["N", 0.1667, 0.8333, 0.0679], ["N", 0.0, 0.0, 0.0679], ["N", 0.1667, 0.3333, 0.0679], ["N", 0.3333, 0.6667, 0.0679], ["N", 0.3333, 0.1667, 0.0679], ["N", 0.5, 0.5, 0.0679], ["N", 0.6667, 0.8333, 0.0679], ["N", 0.5, 0.0, 0.0679], ["N", 0.6667, 0.3333, 0.0679], ["N", 0.8333, 0.6667, 0.0679], ["N", 0.8333, 0.1667, 0.0679], ["Ga", 0.0, 0.5, 0.1089], ["Ga", 0.1667, 0.8333, 0.1089], ["Ga", 0.0, 0.0, 0.1089], ["Ga", 0.1667, 0.3333, 0.1089], ["Ga", 0.3333, 0.6667, 0.1089], ["Ga", 0.3333, 0.1667, 0.1089], ["Ga", 0.5, 0.5, 0.1089], ["Ga", 0.6667, 0.8333, 0.1089], ["Ga", 0.5, 0.0, 0.1089], ["Ga", 0.6667, 0.3333, 0.1089], ["Ga", 0.8333, 0.6667, 0.1089], ["Ga", 0.8333, 0.1667, 0.1089], ["N", 0.1667, 0.6667, 0.1224], ["N", 0.3333, 1.0, 0.1224], ["N", 0.1667, 0.1667, 0.1224], ["N", 0.3333, 0.5, 0.1224], ["N", 0.5, 0.8333, 0.1224], ["N", 0.5, 0.3333, 0.1224], ["N", 0.6667, 0.6667, 0.1224], ["N", 0.8333, 1.0, 0.1224], ["N", 0.6667, 0.1667, 0.1224], ["N", 0.8333, 0.5, 0.1224], ["N", 0.0, 0.8333, 0.1224], ["N", 1.0, 0.3333, 0.1224], ["Ga", 0.1667, 0.6667, 0.1634], ["Ga", 0.3333, 1.0, 0.1634], ["Ga", 0.1667, 0.1667, 0.1634], ["Ga", 0.3333, 0.5, 0.1634], ["Ga", 0.5, 0.8333, 0.1634], ["Ga", 0.5, 0.3333, 0.1634], ["Ga", 0.6667, 0.6667, 0.1634], ["Ga", 0.8333, 1.0, 0.1634], ["Ga", 0.6667, 0.1667, 0.1634], ["Ga", 0.8333, 0.5, 0.1634], ["Ga", 0.0, 0.8333, 0.1634], ["Ga", 1.0, 0.3333, 0.1634], ["N", 0.0, 0.5, 0.1768], ["N", 0.1667, 0.8333, 0.1768], ["N", 0.0, 0.0, 0.1768], ["N", 0.1667, 0.3333, 0.1768], ["N", 0.3333, 0.6667, 0.1768], ["N", 0.3333, 0.1667, 0.1768], ["N", 0.5, 0.5, 0.1768], ["N", 0.6667, 0.8333, 0.1768], ["N", 0.5, 0.0, 0.1768], ["N", 0.6667, 0.3333, 0.1768], ["N", 0.8333, 0.6667, 0.1768], ["N", 0.8333, 0.1667, 0.1768], ["Ga", 0.0, 0.5, 0.2179], ["Ga", 0.1667, 0.8333, 0.2179], ["Ga", 0.0, 0.0, 0.2179], ["Ga", 0.1667, 0.3333, 0.2179], ["Ga", 0.3333, 0.6667, 0.2179], ["Ga", 0.3333, 0.1667, 0.2179], ["Ga", 0.5, 0.5, 0.2179], ["Ga", 0.6667, 0.8333, 0.2179], ["Ga", 0.5, 0.0, 0.2179], ["Ga", 0.6667, 0.3333, 0.2179], ["Ga", 0.8333, 0.6667, 0.2179], ["Ga", 0.8333, 0.1667, 0.2179], ["N", 0.1667, 0.6667, 0.2313], ["N", 0.3333, 1.0, 0.2313], ["N", 0.1667, 0.1667, 0.2313], ["N", 0.3333, 0.5, 0.2313], ["N", 0.5, 0.8333, 0.2313], ["N", 0.5, 0.3333, 0.2313], ["N", 0.6667, 0.6667, 0.2313], ["N", 0.8333, 1.0, 0.2313], ["N", 0.6667, 0.1667, 0.2313], ["N", 0.8333, 0.5, 0.2313], ["N", 0.0, 0.8333, 0.2313], ["N", 1.0, 0.3333, 0.2313], ["H", 0.3333, 1.0, 0.2527], ["H", 0.1667, 0.1667, 0.2527], ["H", 0.3333, 0.5, 0.2527], ["H", 0.5, 0.8333, 0.2527], ["H", 0.6667, 0.6667, 0.2527], ["H", 0.6667, 0.1667, 0.2527], ["H", 0.8333, 0.5, 0.2527], ["H", 0.0, 0.8333, 0.2527], ["H", 1.0, 0.3333, 0.2527], ["In", 0.9944, 0.6282, 0.7061], ["O", 0.8422, 0.169, 0.6294], ["Zn", 0.6519, 0.1718, 0.9448], ["O", 0.0094, 0.3349, 0.6748], ["O", 0.3667, 0.1277, 0.7266], ["Zn", 0.4743, 0.831, 0.9424], ["O", 0.315, 0.2816, 0.9086], ["O", 0.3438, 0.6665, 0.9621], ["In", 0.9456, 0.7371, 0.816], ["O", 0.0491, 0.5707, 0.7967], ["Zn", 0.8368, 0.513, 0.9479], ["Zn", 0.6725, 0.0078, 0.6475], ["O", 0.8312, 0.629, 0.7284], ["Zn", 0.0232, 0.3133, 0.8623], ["O", 0.2349, 0.4764, 0.7896], ["In", 0.6936, 0.1811, 0.8141], ["Zn", 0.6721, 0.6787, 0.9388], ["O", 0.3544, 0.8024, 0.7849], ["O", 0.984, 0.1648, 0.7834], ["O", 0.9104, 0.3556, 0.8902], ["O", 0.9037, 0.8796, 0.7966], ["O", 0.5794, 0.0122, 0.7361], ["Zn", 0.4795, 0.2365, 0.7594], ["Zn", 0.3257, 0.2711, 0.7098], ["O", 0.4734, 0.448, 0.7246], ["In", 0.2274, 0.1711, 0.872], ["O", 0.6504, 0.2768, 0.8461], ["Zn", 0.5194, 0.172, 0.6491], ["O", 0.488, 0.0005, 0.9606], ["O", 0.3411, 0.1729, 0.9605], ["In", 0.6966, 0.9553, 0.7086], ["O", 0.5111, 0.643, 0.7879], ["In", 0.8419, 0.8213, 0.6555], ["O", 0.3, 0.2981, 0.837], ["O", 0.8928, 0.1638, 0.7242], ["Zn", 0.3189, 0.9948, 0.9443], ["Zn", 0.8252, 0.4823, 0.7603], ["O", 0.8977, 0.2367, 0.8303], ["O", 0.5174, 0.3285, 0.6736], ["O", 0.6807, 0.3327, 0.6277], ["In", 0.0869, 0.3793, 0.7157], ["O", 0.342, 0.0872, 0.8561], ["O", 0.9321, 0.6276, 0.917], ["O", 0.1577, 0.6992, 0.8715], ["O", 0.8135, 0.1601, 0.959], ["O", 0.3297, 0.9799, 0.6764], ["O", 0.8226, 0.9835, 0.6742], ["O", 0.4732, 0.6568, 0.8608], ["O", 0.8107, 0.3102, 0.7806], ["O", 0.8384, 0.6663, 0.626], ["In", 0.7562, 0.2148, 0.7414], ["In", 0.8512, 0.7939, 0.7549], ["Zn", 0.6199, 0.5486, 0.7937], ["O", 0.1603, 0.6498, 0.6755], ["O", 0.6676, 0.8303, 0.6292], ["In", 0.9473, 0.5562, 0.8797], ["O", 0.987, 0.479, 0.7367], ["O", 0.6558, 0.1414, 0.6777], ["In", 0.2061, 0.6829, 0.8272], ["O", 0.3952, 0.868, 0.8422], ["Zn", 0.3221, 0.7278, 0.7033], ["In", 0.3085, 0.9185, 0.8803], ["In", 0.1848, 0.6516, 0.7613], ["O", 0.5712, 0.2048, 0.9122], ["O", 0.843, 0.4979, 0.6751], ["Zn", 0.8198, 0.3163, 0.658], ["In", 0.1665, 0.1656, 0.9388], ["In", 0.5821, 0.8747, 0.8506], ["O", 0.5064, 0.5009, 0.6264], ["O", 0.491, 0.497, 0.9586], ["O", 0.6647, 0.3491, 0.9608], ["O", 0.0083, 0.4962, 0.6255], ["In", 0.0188, 0.3595, 0.796], ["In", 0.004, 0.157, 0.6555], ["Zn", 0.3214, 0.4981, 0.9454], ["In", 0.3476, 0.3285, 0.6509], ["O", 0.1594, 0.8384, 0.9618], ["O", 0.1853, 0.1557, 0.6767], ["In", 0.0002, 0.8225, 0.9345], ["O", 0.9843, 0.1502, 0.9179], ["O", 0.6693, 0.9763, 0.8091], ["In", 0.6523, 0.482, 0.7049], ["In", 0.6712, 0.6334, 0.8673], ["O", 0.0172, 0.8167, 0.6766], ["In", 0.8981, 0.0382, 0.8184], ["O", 0.0221, 0.9557, 0.7344], ["O", 0.8336, 0.8512, 0.9166], ["O", 0.1906, 0.9752, 0.9109], ["O", 0.4926, 0.139, 0.7962], ["O", 0.3453, 0.1625, 0.6269], ["Zn", 0.1883, 0.0027, 0.6486], ["In", 0.3659, 0.4705, 0.7576], ["Zn", 0.3444, 0.8486, 0.6487], ["O", 0.1572, 0.3256, 0.9624], ["In", 0.0025, 0.3419, 0.9327], ["O", 0.6994, 0.0432, 0.8776], ["Zn", 0.3496, 0.9596, 0.8079], ["O", 0.2767, 0.5801, 0.7315], ["O", 0.4582, 0.3649, 0.7834], ["In", 0.3705, 0.5034, 0.8255], ["O", 0.6599, 0.3336, 0.7363], ["O", 0.6951, 0.8397, 0.744], ["O", 0.0253, 0.1243, 0.8591], ["O", 0.8603, 0.6381, 0.8534], ["O", 0.1674, 0.3192, 0.6269], ["O", 0.9749, 0.4678, 0.9615], ["Zn", 0.8371, 0.9962, 0.9462], ["In", 0.1718, 0.4962, 0.6492], ["Zn", 0.0251, 0.1185, 0.7481], ["O", 0.4067, 0.8271, 0.9044], ["O", 0.6521, 0.8349, 0.9589], ["O", 0.1874, 0.4949, 0.8475], ["O", 0.1915, 0.2908, 0.735], ["O", 0.5016, 0.8191, 0.6834], ["O", 0.343, 0.6787, 0.6284], ["In", 0.1771, 0.9569, 0.7095], ["O", 0.0059, 0.9963, 0.9621], ["In", 0.5569, 0.8454, 0.7737], ["O", 0.1569, 0.8412, 0.8178], ["Zn", 0.6715, 0.4912, 0.6452], ["Zn", 0.4939, 0.0861, 0.7039], ["In", 0.8593, 0.9989, 0.8864], ["Zn", 0.6883, 0.2139, 0.8812], ["In", 0.511, 0.3483, 0.9285], ["O", 0.5707, 0.5033, 0.8332], ["O", 0.177, 0.8374, 0.6262], ["O", 0.2008, 0.4678, 0.9134], ["In", 0.0083, 0.6626, 0.6464], ["In", 0.4725, 0.275, 0.828], ["O", 0.8233, 0.6754, 0.9626], ["O", 0.5073, 0.0015, 0.6278], ["O", 0.0075, 0.9933, 0.6295], ["O", 0.8086, 0.6152, 0.7834], ["In", 0.2981, 0.6244, 0.8857], ["O", 0.622, 0.5473, 0.9072], ["O", 0.6729, 0.6407, 0.6736], ["O", 0.7647, 0.8505, 0.8527], ["O", 0.3286, 0.4873, 0.6726], ["In", 0.5071, 0.6648, 0.6559], ["O", 0.1835, 0.779, 0.7269]]}, "structure_after_r2scan": {"lattice_angstrom": [[9.567, 5.524, 0.0], [-9.567, 5.524, 0.0], [0.0, 0.0, 47.683]], "sites_fractional": [["Ga", 0.0021, 0.4984, 0.587], ["Ga", 0.1712, 0.8347, 0.5875], ["Ga", 0.0024, 0.9988, 0.5898], ["Ga", 0.1678, 0.33, 0.5877], ["Ga", 0.3373, 0.6694, 0.5891], ["Ga", 0.3379, 0.1659, 0.5883], ["Ga", 0.5022, 0.5002, 0.5878], ["Ga", 0.6682, 0.8323, 0.5899], ["Ga", 0.5037, 0.0008, 0.589], ["Ga", 0.6713, 0.3326, 0.5892], ["Ga", 0.8355, 0.6671, 0.587], ["Ga", 0.8367, 0.1677, 0.5903], ["N", 0.1702, 0.6671, 0.5748], ["N", 0.3379, 0.0003, 0.5747], ["N", 0.1689, 0.1638, 0.5753], ["N", 0.3342, 0.5004, 0.5754], ["N", 0.5035, 0.834, 0.5755], ["N", 0.5041, 0.3336, 0.5751], ["N", 0.6686, 0.6678, 0.575], ["N", 0.8358, 0.9997, 0.5764], ["N", 0.6708, 0.1665, 0.5755], ["N", 0.8355, 0.4999, 0.5747], ["N", 0.0033, 0.8345, 0.575], ["N", 0.0017, 0.3311, 0.5749], ["Ga", 0.1675, 0.6669, 0.534], ["Ga", 0.3344, 0.0003, 0.534], ["Ga", 0.1667, 0.1658, 0.5342], ["Ga", 0.3333, 0.5004, 0.5342], ["Ga", 0.5007, 0.8336, 0.5344], ["Ga", 0.5008, 0.3333, 0.5342], ["Ga", 0.6668, 0.6673, 0.534], ["Ga", 0.8336, 0.0001, 0.5349], ["Ga", 0.6674, 0.1667, 0.5345], ["Ga", 0.8332, 0.4996, 0.5339], ["Ga", 0.0006, 0.8341, 0.534], ["Ga", 0.9997, 0.3324, 0.534], ["N", 0.0, 0.5, 0.5205], ["N", 0.1667, 0.8333, 0.5205], ["N", 0.0, 0.0, 0.5205], ["N", 0.1667, 0.3333, 0.5205], ["N", 0.3333, 0.6667, 0.5205], ["N", 0.3333, 0.1667, 0.5205], ["N", 0.5, 0.5, 0.5205], ["N", 0.6667, 0.8333, 0.5205], ["N", 0.5, 0.0, 0.5205], ["N", 0.6667, 0.3333, 0.5205], ["N", 0.8333, 0.6667, 0.5205], ["N", 0.8333, 0.1667, 0.5205], ["Ga", 0.0, 0.5, 0.4795], ["Ga", 0.1667, 0.8333, 0.4795], ["Ga", 0.0, 0.0, 0.4795], ["Ga", 0.1667, 0.3333, 0.4795], ["Ga", 0.3333, 0.6667, 0.4795], ["Ga", 0.3333, 0.1667, 0.4795], ["Ga", 0.5, 0.5, 0.4795], ["Ga", 0.6667, 0.8333, 0.4795], ["Ga", 0.5, 0.0, 0.4795], ["Ga", 0.6667, 0.3333, 0.4795], ["Ga", 0.8333, 0.6667, 0.4795], ["Ga", 0.8333, 0.1667, 0.4795], ["N", 0.1667, 0.6667, 0.4661], ["N", 0.3333, 1.0, 0.4661], ["N", 0.1667, 0.1667, 0.4661], ["N", 0.3333, 0.5, 0.4661], ["N", 0.5, 0.8333, 0.4661], ["N", 0.5, 0.3333, 0.4661], ["N", 0.6667, 0.6667, 0.4661], ["N", 0.8333, 1.0, 0.4661], ["N", 0.6667, 0.1667, 0.4661], ["N", 0.8333, 0.5, 0.4661], ["N", 0.0, 0.8333, 0.4661], ["N", 1.0, 0.3333, 0.4661], ["Ga", 0.1667, 0.6667, 0.425], ["Ga", 0.3333, 1.0, 0.425], ["Ga", 0.1667, 0.1667, 0.425], ["Ga", 0.3333, 0.5, 0.425], ["Ga", 0.5, 0.8333, 0.425], ["Ga", 0.5, 0.3333, 0.425], ["Ga", 0.6667, 0.6667, 0.425], ["Ga", 0.8333, 1.0, 0.425], ["Ga", 0.6667, 0.1667, 0.425], ["Ga", 0.8333, 0.5, 0.425], ["Ga", 0.0, 0.8333, 0.425], ["Ga", 1.0, 0.3333, 0.425], ["N", 0.0, 0.5, 0.4116], ["N", 0.1667, 0.8333, 0.4116], ["N", 0.0, 0.0, 0.4116], ["N", 0.1667, 0.3333, 0.4116], ["N", 0.3333, 0.6667, 0.4116], ["N", 0.3333, 0.1667, 0.4116], ["N", 0.5, 0.5, 0.4116], ["N", 0.6667, 0.8333, 0.4116], ["N", 0.5, 0.0, 0.4116], ["N", 0.6667, 0.3333, 0.4116], ["N", 0.8333, 0.6667, 0.4116], ["N", 0.8333, 0.1667, 0.4116], ["Ga", 0.0, 0.5, 0.3706], ["Ga", 0.1667, 0.8333, 0.3706], ["Ga", 0.0, 0.0, 0.3706], ["Ga", 0.1667, 0.3333, 0.3706], ["Ga", 0.3333, 0.6667, 0.3706], ["Ga", 0.3333, 0.1667, 0.3706], ["Ga", 0.5, 0.5, 0.3706], ["Ga", 0.6667, 0.8333, 0.3706], ["Ga", 0.5, 0.0, 0.3706], ["Ga", 0.6667, 0.3333, 0.3706], ["Ga", 0.8333, 0.6667, 0.3706], ["Ga", 0.8333, 0.1667, 0.3706], ["N", 0.1667, 0.6667, 0.3571], ["N", 0.3333, 1.0, 0.3571], ["N", 0.1667, 0.1667, 0.3571], ["N", 0.3333, 0.5, 0.3571], ["N", 0.5, 0.8333, 0.3571], ["N", 0.5, 0.3333, 0.3571], ["N", 0.6667, 0.6667, 0.3571], ["N", 0.8333, 1.0, 0.3571], ["N", 0.6667, 0.1667, 0.3571], ["N", 0.8333, 0.5, 0.3571], ["N", 0.0, 0.8333, 0.3571], ["N", 1.0, 0.3333, 0.3571], ["H", 0.3333, 1.0, 0.3357], ["H", 0.1667, 0.1667, 0.3357], ["H", 0.3333, 0.5, 0.3357], ["H", 0.5, 0.8333, 0.3357], ["H", 0.6667, 0.6667, 0.3357], ["H", 0.6667, 0.1667, 0.3357], ["H", 0.8333, 0.5, 0.3357], ["H", 0.0, 0.8333, 0.3357], ["H", 1.0, 0.3333, 0.3357], ["Ga", 0.9986, 0.4978, 0.9994], ["Ga", 0.1613, 0.8312, 1.0], ["Ga", 0.0, 0.9994, 0.0011], ["Ga", 0.1628, 0.3322, 0.0008], ["Ga", 0.3309, 0.6674, 0.9997], ["Ga", 0.3336, 0.169, 0.9998], ["Ga", 0.4959, 0.4998, 0.9983], ["Ga", 0.6595, 0.8327, 0.9986], ["Ga", 0.4953, 0.0008, 0.0003], ["Ga", 0.6646, 0.3391, 0.0001], ["Ga", 0.8295, 0.6709, 0.0012], ["Ga", 0.8293, 0.169, 0.9986], ["N", 0.1635, 0.6652, 0.0131], ["N", 0.3297, 0.0005, 0.0134], ["N", 0.1664, 0.1671, 0.0135], ["N", 0.3306, 0.4994, 0.0132], ["N", 0.4975, 0.8359, 0.0134], ["N", 0.4979, 0.3362, 0.0133], ["N", 0.6598, 0.6673, 0.013], ["N", 0.8298, 0.0006, 0.012], ["N", 0.6638, 0.1696, 0.0126], ["N", 0.8331, 0.5033, 0.0132], ["N", 0.9973, 0.8336, 0.0144], ["N", 0.9957, 0.3306, 0.0135], ["Ga", 0.1663, 0.6663, 0.0541], ["Ga", 0.3328, 0.0001, 0.0543], ["Ga", 0.1671, 0.1669, 0.0544], ["Ga", 0.3335, 0.5001, 0.0541], ["Ga", 0.4999, 0.8336, 0.0542], ["Ga", 0.4997, 0.3341, 0.0542], ["Ga", 0.6652, 0.6666, 0.0541], ["Ga", 0.8324, 0.0, 0.0537], ["Ga", 0.6665, 0.1671, 0.054], ["Ga", 0.8337, 0.5005, 0.0542], ["Ga", 1.0, 0.8333, 0.0548], ["Ga", 0.9993, 0.3329, 0.0543], ["N", 0.0, 0.5, 0.0679], ["N", 0.1667, 0.8333, 0.0679], ["N", 0.0, 0.0, 0.0679], ["N", 0.1667, 0.3333, 0.0679], ["N", 0.3333, 0.6667, 0.0679], ["N", 0.3333, 0.1667, 0.0679], ["N", 0.5, 0.5, 0.0679], ["N", 0.6667, 0.8333, 0.0679], ["N", 0.5, 0.0, 0.0679], ["N", 0.6667, 0.3333, 0.0679], ["N", 0.8333, 0.6667, 0.0679], ["N", 0.8333, 0.1667, 0.0679], ["Ga", 0.0, 0.5, 0.1089], ["Ga", 0.1667, 0.8333, 0.1089], ["Ga", 0.0, 0.0, 0.1089], ["Ga", 0.1667, 0.3333, 0.1089], ["Ga", 0.3333, 0.6667, 0.1089], ["Ga", 0.3333, 0.1667, 0.1089], ["Ga", 0.5, 0.5, 0.1089], ["Ga", 0.6667, 0.8333, 0.1089], ["Ga", 0.5, 0.0, 0.1089], ["Ga", 0.6667, 0.3333, 0.1089], ["Ga", 0.8333, 0.6667, 0.1089], ["Ga", 0.8333, 0.1667, 0.1089], ["N", 0.1667, 0.6667, 0.1224], ["N", 0.3333, 1.0, 0.1224], ["N", 0.1667, 0.1667, 0.1224], ["N", 0.3333, 0.5, 0.1224], ["N", 0.5, 0.8333, 0.1224], ["N", 0.5, 0.3333, 0.1224], ["N", 0.6667, 0.6667, 0.1224], ["N", 0.8333, 1.0, 0.1224], ["N", 0.6667, 0.1667, 0.1224], ["N", 0.8333, 0.5, 0.1224], ["N", 0.0, 0.8333, 0.1224], ["N", 1.0, 0.3333, 0.1224], ["Ga", 0.1667, 0.6667, 0.1634], ["Ga", 0.3333, 1.0, 0.1634], ["Ga", 0.1667, 0.1667, 0.1634], ["Ga", 0.3333, 0.5, 0.1634], ["Ga", 0.5, 0.8333, 0.1634], ["Ga", 0.5, 0.3333, 0.1634], ["Ga", 0.6667, 0.6667, 0.1634], ["Ga", 0.8333, 1.0, 0.1634], ["Ga", 0.6667, 0.1667, 0.1634], ["Ga", 0.8333, 0.5, 0.1634], ["Ga", 0.0, 0.8333, 0.1634], ["Ga", 1.0, 0.3333, 0.1634], ["N", 0.0, 0.5, 0.1768], ["N", 0.1667, 0.8333, 0.1768], ["N", 0.0, 0.0, 0.1768], ["N", 0.1667, 0.3333, 0.1768], ["N", 0.3333, 0.6667, 0.1768], ["N", 0.3333, 0.1667, 0.1768], ["N", 0.5, 0.5, 0.1768], ["N", 0.6667, 0.8333, 0.1768], ["N", 0.5, 0.0, 0.1768], ["N", 0.6667, 0.3333, 0.1768], ["N", 0.8333, 0.6667, 0.1768], ["N", 0.8333, 0.1667, 0.1768], ["Ga", 0.0, 0.5, 0.2179], ["Ga", 0.1667, 0.8333, 0.2179], ["Ga", 0.0, 0.0, 0.2179], ["Ga", 0.1667, 0.3333, 0.2179], ["Ga", 0.3333, 0.6667, 0.2179], ["Ga", 0.3333, 0.1667, 0.2179], ["Ga", 0.5, 0.5, 0.2179], ["Ga", 0.6667, 0.8333, 0.2179], ["Ga", 0.5, 0.0, 0.2179], ["Ga", 0.6667, 0.3333, 0.2179], ["Ga", 0.8333, 0.6667, 0.2179], ["Ga", 0.8333, 0.1667, 0.2179], ["N", 0.1667, 0.6667, 0.2313], ["N", 0.3333, 1.0, 0.2313], ["N", 0.1667, 0.1667, 0.2313], ["N", 0.3333, 0.5, 0.2313], ["N", 0.5, 0.8333, 0.2313], ["N", 0.5, 0.3333, 0.2313], ["N", 0.6667, 0.6667, 0.2313], ["N", 0.8333, 1.0, 0.2313], ["N", 0.6667, 0.1667, 0.2313], ["N", 0.8333, 0.5, 0.2313], ["N", 0.0, 0.8333, 0.2313], ["N", 1.0, 0.3333, 0.2313], ["H", 0.3333, 1.0, 0.2527], ["H", 0.1667, 0.1667, 0.2527], ["H", 0.3333, 0.5, 0.2527], ["H", 0.5, 0.8333, 0.2527], ["H", 0.6667, 0.6667, 0.2527], ["H", 0.6667, 0.1667, 0.2527], ["H", 0.8333, 0.5, 0.2527], ["H", 0.0, 0.8333, 0.2527], ["H", 1.0, 0.3333, 0.2527], ["In", 0.9945, 0.6257, 0.7067], ["O", 0.8412, 0.169, 0.6294], ["Zn", 0.6515, 0.1756, 0.9446], ["O", 0.0097, 0.3353, 0.6744], ["O", 0.3668, 0.1293, 0.7268], ["Zn", 0.473, 0.8348, 0.9424], ["O", 0.3162, 0.2913, 0.9089], ["O", 0.345, 0.6682, 0.9618], ["In", 0.9431, 0.7504, 0.8161], ["O", 0.0486, 0.5824, 0.7962], ["Zn", 0.8371, 0.5156, 0.9479], ["Zn", 0.6718, 0.0077, 0.6476], ["O", 0.8337, 0.6314, 0.7289], ["Zn", 0.0187, 0.3239, 0.8616], ["O", 0.2326, 0.4876, 0.7881], ["In", 0.6902, 0.1918, 0.8136], ["Zn", 0.6707, 0.6822, 0.9389], ["O", 0.3554, 0.8119, 0.7849], ["O", 0.987, 0.1772, 0.7831], ["O", 0.9093, 0.3647, 0.89], ["O", 0.9, 0.8901, 0.796], ["O", 0.5864, 0.022, 0.7366], ["Zn", 0.482, 0.2469, 0.7587], ["Zn", 0.3294, 0.2737, 0.7093], ["O", 0.4772, 0.4506, 0.7248], ["In", 0.2261, 0.1919, 0.8716], ["O", 0.6473, 0.2875, 0.8458], ["Zn", 0.5183, 0.1726, 0.6495], ["O", 0.4886, 0.0044, 0.9607], ["O", 0.3413, 0.1752, 0.9605], ["In", 0.6989, 0.9624, 0.7085], ["O", 0.5085, 0.6529, 0.7879], ["In", 0.841, 0.8222, 0.6552], ["O", 0.296, 0.3119, 0.836], ["O", 0.8964, 0.1651, 0.7239], ["Zn", 0.3176, 0.9948, 0.9447], ["Zn", 0.8203, 0.4884, 0.7609], ["O", 0.8949, 0.2483, 0.8295], ["O", 0.5145, 0.3288, 0.6738], ["O", 0.6796, 0.3331, 0.6279], ["In", 0.0926, 0.3814, 0.7147], ["O", 0.3387, 0.1034, 0.8569], ["O", 0.9281, 0.6317, 0.9168], ["O", 0.1541, 0.7124, 0.8714], ["O", 0.8139, 0.1639, 0.9587], ["O", 0.3307, 0.9794, 0.6771], ["O", 0.8225, 0.9843, 0.6741], ["O", 0.4692, 0.6697, 0.8611], ["O", 0.8083, 0.3179, 0.78], ["O", 0.8381, 0.6664, 0.6261], ["In", 0.7677, 0.2295, 0.7397], ["In", 0.8506, 0.7987, 0.7544], ["Zn", 0.6196, 0.5617, 0.7945], ["O", 0.1583, 0.6477, 0.6758], ["O", 0.6668, 0.8296, 0.6292], ["In", 0.9437, 0.5646, 0.8792], ["O", 0.985, 0.4719, 0.7363], ["O", 0.6573, 0.1431, 0.6781], ["In", 0.203, 0.6971, 0.8274], ["O", 0.3933, 0.8825, 0.8423], ["Zn", 0.3224, 0.7313, 0.7028], ["In", 0.3065, 0.9335, 0.8803], ["In", 0.1898, 0.6538, 0.7615], ["O", 0.5699, 0.2104, 0.912], ["O", 0.8418, 0.4982, 0.6756], ["Zn", 0.8201, 0.3176, 0.6575], ["In", 0.1664, 0.1653, 0.9384], ["In", 0.5801, 0.8861, 0.8501], ["O", 0.505, 0.5013, 0.6265], ["O", 0.4913, 0.4989, 0.9587], ["O", 0.6643, 0.352, 0.9609], ["O", 0.0064, 0.497, 0.6257], ["In", 0.0165, 0.3706, 0.7952], ["In", 0.0031, 0.1571, 0.6552], ["Zn", 0.3223, 0.5001, 0.9446], ["In", 0.3459, 0.3284, 0.6506], ["O", 0.1567, 0.8392, 0.962], ["O", 0.1848, 0.157, 0.6765], ["In", 0.9973, 0.8257, 0.9348], ["O", 0.9861, 0.1557, 0.9173], ["O", 0.6683, 0.9873, 0.8088], ["In", 0.6547, 0.4848, 0.7044], ["In", 0.6679, 0.6437, 0.8677], ["O", 0.017, 0.8189, 0.6769], ["In", 0.8958, 0.0495, 0.8177], ["O", 0.0271, 0.9595, 0.7355], ["O", 0.8313, 0.8565, 0.9158], ["O", 0.1879, 0.9818, 0.9121], ["O", 0.4901, 0.1495, 0.796], ["O", 0.3444, 0.162, 0.6271], ["Zn", 0.1869, 0.0024, 0.649], ["In", 0.3682, 0.4766, 0.7572], ["Zn", 0.3452, 0.8506, 0.6487], ["O", 0.1577, 0.3277, 0.9618], ["In", 0.004, 0.3465, 0.9324], ["O", 0.699, 0.053, 0.8773], ["Zn", 0.3474, 0.9686, 0.8066], ["O", 0.2793, 0.5842, 0.7309], ["O", 0.4617, 0.3756, 0.7833], ["In", 0.3683, 0.5181, 0.8252], ["O", 0.661, 0.3382, 0.7354], ["O", 0.693, 0.8414, 0.7433], ["O", 0.0223, 0.1353, 0.8583], ["O", 0.8566, 0.6476, 0.8532], ["O", 0.1669, 0.3199, 0.6268], ["O", 0.9762, 0.4716, 0.9613], ["Zn", 0.8356, 0.9997, 0.9459], ["In", 0.171, 0.4965, 0.6489], ["Zn", 0.0294, 0.1238, 0.7486], ["O", 0.4001, 0.839, 0.9051], ["O", 0.6515, 0.8378, 0.9589], ["O", 0.1847, 0.5079, 0.847], ["O", 0.1961, 0.2946, 0.7348], ["O", 0.5025, 0.8217, 0.6833], ["O", 0.3425, 0.6788, 0.6286], ["In", 0.1782, 0.9576, 0.7099], ["O", 0.0036, 0.9988, 0.962], ["In", 0.5584, 0.8567, 0.773], ["O", 0.1548, 0.855, 0.8176], ["Zn", 0.6699, 0.492, 0.6449], ["Zn", 0.4959, 0.0897, 0.7044], ["In", 0.8584, 0.0067, 0.886], ["Zn", 0.6873, 0.2237, 0.8808], ["In", 0.5109, 0.3529, 0.929], ["O", 0.5661, 0.514, 0.8337], ["O", 0.1768, 0.8374, 0.6265], ["O", 0.201, 0.4764, 0.9129], ["In", 0.0075, 0.6637, 0.6468], ["In", 0.4685, 0.2855, 0.8276], ["O", 0.8227, 0.6787, 0.9627], ["O", 0.5074, 0.0029, 0.628], ["O", 0.0064, 0.9933, 0.6294], ["O", 0.8064, 0.6235, 0.784], ["In", 0.2933, 0.6373, 0.886], ["O", 0.6169, 0.552, 0.907], ["O", 0.6724, 0.6419, 0.6736], ["O", 0.7618, 0.8591, 0.8524], ["O", 0.3272, 0.4872, 0.6727], ["In", 0.5062, 0.6656, 0.6561], ["O", 0.1825, 0.7782, 0.7272]]}, "definitions": "The barrier for holes is the channel's valence edge less the insulator's, and that for electrons is the insulator's conduction edge less the channel's. By our own rule, the glass's valence edge passes over one filled level for every 20 anions, which in oxides usually puts it 0.2 to 0.7 eV under the highest, and with nitrogen can put it further. Its conduction edge passes over up to as many empty levels that are spread over fewer than ten atoms.", "run_times": ["r²SCAN and HSE06 on the channel's crystal (4 atoms): 11 s on 16 vCPUs (Intel Xeon).", "melt, quench and vibrations of the glass with PET-MAD, 6 runs (122 atoms): 1,154 to 4,194 s each on 4 vCPUs (AMD EPYC, Intel Xeon).", "r²SCAN relaxation of the glass in the DFT code, 6 runs (122 atoms): 116 to 1,095 s each on 16 vCPUs (AMD EPYC, Intel Xeon).", "levels of the glass in the DFT code, once with HSE06 and twice with dielectric-dependent PBE0, 6 runs (122 atoms): 378 to 1,961 s each on 16 vCPUs (AMD EPYC, Intel Xeon).", "melt and quench of the insulator on the channel with PET-MAD, 10 runs (308 atoms): 1,093 to 2,309 s each on 16 vCPUs (AMD EPYC, Intel Xeon).", "r²SCAN relaxation of the stack in the DFT code, 10 runs (398 atoms): 388 to 979 s each on 16 vCPUs (AMD EPYC, Intel Xeon)."]}